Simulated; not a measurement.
{"formula": "YZn3Ga", "space_group": "I4mm", "property": "electron–phonon coupling and superconductivity", "method": {"name": "An attempt at harmonic phonons and their coupling to the electrons by linear response in r²SCAN, without spin–orbit coupling, and then at the isotropic Eliashberg equations, with an assumed μ* of 0.13, the conventional value (arXiv:cond-mat/9604124), which we take at the phonons' root mean square energy", "program": "dft"}, "notes": ["The DFT code relaxed the crystal again in r²SCAN, where its volume is the same. Linear response gave its harmonic phonons and their coupling to the electrons, on a mesh that stands for a supercell 12 Å wide. The electrons' smearing of 0.4 eV, with which the phonons were calculated, can hide a weak charge-density wave. For the sums over the Fermi surface, the phonons and their coupling were interpolated onto a much denser mesh."], "caution": "Some of these results are doubtful; see the notes after them.", "values": {"electron_phonon_coupling_lambda": null, "superconducting_temperature_K": null}, "structure": {"cell": {"a": 4.113, "c": 10.503}, "sites": [["Y", "2a", 0, 0, 0], ["Zn", "2a", 0, 0, 0.3829], ["Zn", "4b", 0, 0.5, 0.2497], ["Ga", "2a", 0, 0, 0.6111]], "relaxed_in": "r²SCAN", "starting_structure": "a calculated one from the Alexandria database"}, "ground_state": {"method": "r²SCAN", "program": "dft", "energy_above_hull_meV_per_atom": 6, "magnetic_order": "none"}, "notes_on_the_results": {"notes": ["No value is given. Its Fermi surface has features that are too fine for the mesh. There were 3 runs, in which the phonons' mesh, the k-points and the Fermi surface's mesh stood for supercells of the following widths. At 12, 35 and 93 Å, the Fermi surface wasn't well resolved, and λ was 0.39. At 12, 35 and 140 Å, the same happened. At 12, 35 and 186 Å, the same happened. No larger mesh was tried, by our limits on a calculation's memory and time.", "The run's numbers follow all the same. They may be far off.", "Coupling: λ = 0.39, with 0.36 states per eV per atom at r²SCAN's Fermi level. The density of states is averaged over much less than 0.1 eV, and a mean over that range differs from it. The phonons that couple have a logarithmic mean of 13.3 meV and a root mean square of 16.1 meV, so λ⟨ω²⟩ = 103 meV². That product goes inversely as the mass of the atoms that move, so it weighs light atoms most, and compares the strength of scattering only between crystals of like masses. The highest phonon is 32.2 meV.", "Phonons under 13.8 meV give half of λ. By wavevector, the 38% of the zone that couples most strongly gives half. The three lowest of the 15 branches give 31%. By the atoms that move, Y gives 0.10, Zn gives 0.22 and Ga gives 0.07.", "Transition: the isotropic Eliashberg equations give 0.21 K with an assumed repulsion of μ* = 0.13 at the phonons' root mean square energy, 0.52 K with 0.10 and none down to 0.1 K with 0.16. McMillan's formula gives 0.25 K, and Allen and Dynes's 0.25 K.", "The anisotropic equations, which let the gap vary over the Fermi surface as it can in a clean crystal, and follow the density of states away from the Fermi level, give 0.33 K. At a quarter of that temperature, the middle 90% of the states at the Fermi level have gaps of 0.028 to 0.059 meV, a spread of 65% of their mean. With a transition under 1 K, that spread is unsure, and isn't among the values.", "The coupling makes the electrons 1 + λ = 1.39 times as heavy, and with that their heat capacity over the temperature is γ = 5.84 mJ/(mol K²) per formula unit. The bands alone give a plasma energy of E = 6.1 eV and a Fermi speed of v = 0.85 × 10⁶ m/s, in the mean over directions. Without defects, the London penetration depth is then ħc√(1 + λ)/E = 38 nm. Mitrović's fit gives a superconducting gap of Δ = 0.0319 meV for the isotropic transition, and so a coherence length of ħv/(πΔ(1 + λ)) = 3990 nm.", "With an eighth of the points on the mesh for the Fermi surface, λ comes out within 1%, and the transition within 0.1 K. The density of states on the mesh for the Fermi surface is 10% above the converged one, so λ is probably about as much too high. The figure that is given for the states at the Fermi level is the converged one, and not the mesh's. These numbers are from the run at 12, 35 and 186 Å. At q = (0.5, 0, 0.5) in the reciprocal axes of the cell that is given, where a distortion would double the primitive cell, the phonons are merely interpolated, so an instability there could be missed."], "on_the_method": {"known_error": "In our tests on 39 superconductors it gave 0.3 to 5.5 times the measured transition temperature, and typically 1.3 times, on 20 its λ was typically 1.5 times the value inferred from experiment, and a few metals that hardly superconduct, or don't, got transitions of up to 12 K. Those runs had passed the checks that this one failed."}}, "run_times": {"this_property": ["r²SCAN single point, 2 runs (5 atoms): 6 s (128 k-points) and 11 s (972 k-points) on 4 vCPUs (Intel Xeon).", "r²SCAN relaxation, 2 runs (5 atoms, 5 steps): 15 s (512 k-points) and 19 s (972 k-points) on 4 vCPUs (Intel Xeon).", "r²SCAN DFPT electron–phonon coupling with its ground state, Boltzmann resistivity and Eliashberg equations (5 atoms, 432 k-points, 16-point q-mesh, 8,192-point fine k- and q-mesh): 91 min on 16 vCPUs (Intel Xeon).", "r²SCAN DFPT electron–phonon coupling with its ground state, Boltzmann resistivity and Eliashberg equations, 2 runs (5 atoms, 432 k-points, 16-point q-mesh): 49 min (27,648-point fine k- and q-mesh) and 62 min (65,536-point fine k- and q-mesh) on 60 vCPUs (Intel Xeon).", "Together these used 135 vCPU-hours."]}}